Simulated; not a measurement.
{"formula": "Sr2YMoO6", "space_group": "P2_1/c", "property": "magnetic ordering temperature, exchange couplings and magnons", "method": {"name": "r²SCAN+U (U = 2.7 eV on Mo) fit to collinear orders' energies, with a classical Monte Carlo", "program": "The DFT code and UppASD 6.0.2", "known_error": "On oxides and fluorides with a U it was mostly too low, and came within a quarter of the measured ordering temperature for 7 of 9 in our first test but only 1 of 11 in a second, where it gave 0.1 to 2 times the measured one, and it was far too high for a ferromagnetic iodide."}, "notes": ["The couplings are from the energies of collinear orders, with the relaxed crystal held. 17 runs were made, in cells of up to 40 atoms. The k-meshes have 32 to 72 points.", "The Curie–Weiss temperature is much rougher than an ordering temperature, and can have the wrong sign where couplings compete.", "A coupling's neighbours are the number of such pairs that an atom of its first site has, on average.", "With the same couplings, quantum spins S would have mean-field and Curie–Weiss temperatures (S + 1)/S times as large as these classical ones.", "With a U the couplings and magnons may still be too strong. Classical spins order too low, which can hide that in the temperature.", "The remaining notes are on the crystal's structure and ground state.", "The gap in r²SCAN+U may be too narrow, but a U on Mo or W can also open a gap in a crystal that is really a metal.", "r²SCAN+U can choose the wrong magnetic order, or give one to a crystal that really has none.", "A U can give moments to a compound with one d electron that really has none, as it does the metal SrVO₃, and VO₂, whose ions really pair."], "structure": {"cell": {"a": 5.769, "b": 5.834, "c": 10.036, "beta": 124.49}, "sites": [["Sr", "4e", 0.2569, 0.0378, 0.7522], ["Y", "2a", 0, 0, 0], ["Mo", "2d", 0.5, 0, 0.5], ["O", "4e", 0.1888, 0.021, 0.2637], ["O", "4e", 0.2647, 0.6875, 0.035], ["O", "4e", 0.3481, 0.219, 0.0414]], "relaxed_in": "r²SCAN+U (U = 2.7 eV on Mo)", "starting_structure": "a calculated one from the Alexandria database"}, "values": {"curie_temperature_K": 14, "mean_field_temperature_K": 21, "curie_weiss_temperature_K": 21, "model_keeps_the_order": true, "magnon_bandwidth_meV": 29, "spin_wave_stiffness_meV_Å2": 36, "exchange_stiffness_pJ_per_m": 0.1, "mean_spins_with_what_they_induce_μB": {"Mo": 1.0}, "chief_couplings": [{"pair": "Mo–Mo", "distance_Å": 5.8, "neighbours": 4, "J_meV": 1.02}, {"pair": "Mo–Mo", "distance_Å": 5.84, "neighbours": 4, "J_meV": 0.79}, {"pair": "Mo–Mo", "distance_Å": 5.84, "neighbours": 2, "J_meV": 0.07}, {"pair": "Mo–Mo", "distance_Å": 8.21, "neighbours": 2, "J_meV": -0.5}, {"pair": "Mo–Mo", "distance_Å": 8.27, "neighbours": 2, "J_meV": -0.5}]}, "ground_state": {"method": "r²SCAN+U", "program": "dft", "energy_above_hull_meV_per_atom": 0, "magnetic_order": "ferromagnetic"}, "notes_on_the_results": {"notes": ["They are fitted to E = −Σ J e·e over pairs of unit vectors, so a positive J favours parallel spins. There are 6 couplings, out to 8.3 Å, which take in those of longer bonds. Of the couplings, 1 is too small to tell from none, and taken as none. The fit has no separate term for one bond within that reach, at 8.21 Å, so its coupling is either missing or taken in by others. The fit misses the energies by 0.07 meV per spin, where those energies span 7.3 meV per spin.", "All of one atom's couplings add up to: Mo +5.41 meV.", "In the model this order is stable against every small turn, so no spiral, canting or other order lies lower.", "The magnons are from linear spin-wave theory without anisotropy. Their stiffness is the geometric mean of three principal values that run from 24 to 59 meV Å²."]}, "run_times": {"this_property": ["r²SCAN+U single point, 17 runs (spin-polarised): from 14 s (20 atoms, 72 k-points) to 57 s (40 atoms, 36 k-points) on 16 vCPUs (AMD EPYC), summing to 9.1 min.", "UppASD, classical Heisenberg Monte Carlo temperature scan with the model's ground state and spin waves (2 spins and 14 couplings per cell, supercells of some thousands of spins): 19 s on 16 vCPUs (AMD EPYC).", "Together these used 2.5 vCPU-hours."]}}